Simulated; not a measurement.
{"formula": "Y4Hf3O12", "space_group": "P-1", "property": "Seebeck coefficient against doping and temperature", "of": {"carriers": "holes"}, "method": {"name": "Boltzmann equation at a constant relaxation time, on HSE06's bands with spin–orbit coupling, as our own script fitted them to its levels and r²SCAN's", "program": "The DFT code and BoltzTraP2 26.3.1", "known_error": "In our only tests with gaps over 1 eV in r²SCAN, on three oxides and TiCoSb, whose gaps reach 2.2 eV, it fell short of all 14 measured coefficients, typically by a third. Our checks add no k-points between the lines that a note describes, so a value can occasionally be off by several times what they show, above all where many bands cross near an edge, as in a supercell."}, "notes": ["Each mass is that of one parabolic band with as many holes and the same conductivity or Seebeck coefficient.", "The values without an axis are for grains of all orientations side by side. In so low a symmetry the axes are the conductivity's principal ones, which are found anew at each doping and temperature.", "While one sign of carrier conducts, the coefficient depends on how the relaxation time changes with energy, and not on its length. The second set of values has scattering in proportion to the density of states, which in doped crystals missed measurements by more, nearly always falling short, and sometimes had the wrong sign.", "Doping only moves the Fermi level in the static crystal's bands, which is crude at 10²¹ per cm³. Phonon drag and polarons are left out, and whether the crystal can be so doped or so heated isn't calculated.", "The remaining notes are on the crystal's structure and ground state.", "The gap in r²SCAN is typically 20 to 30% too narrow, by our tests."], "caution": "Some of these results are doubtful; see the notes after them.", "values": {"net_doping_per_cm3": [1e+18, 1e+19, 1e+20, 1e+21], "seebeck_coefficient_microvolt_per_K": {"300 K": [746, 548, 351, 159], "600 K": [817, 619, 421, 224], "900 K": [854, 656, 458, 260]}, "seebeck_coefficient_with_scattering_by_density_of_states_microvolt_per_K": {"300 K": [683, 485, 289, 110], "600 K": [783, 584, 387, 195], "900 K": [833, 635, 437, 241]}, "seebeck_coefficient_by_axis_microvolt_per_K": {"best conducting": {"300 K": [742, 544, 346, 156], "600 K": [null, null, null, null], "900 K": [null, null, null, null]}, "second": {"300 K": [738, 539, 341, 149], "600 K": [810, 612, 414, null], "900 K": [null, null, null, null]}, "third": {"300 K": [770, 572, 374, 180], "600 K": [835, 636, 438, 240], "900 K": [866, 668, 469, 271]}}, "conductivity_over_relaxation_time_1e18_per_ohm_m_s": {"300 K": [0.0036, 0.036, 0.35, 2.9], "600 K": [0.002, 0.02, 0.2, 1.8], "900 K": [null, null, null, null]}, "conductivity_over_relaxation_time_by_axis_1e18_per_ohm_m_s": {"best conducting": {"300 K": [0.0045, 0.045, 0.44, 3.7], "600 K": [null, null, null, null], "900 K": [null, null, null, null]}, "second": {"300 K": [0.0039, 0.039, 0.38, 3.0], "600 K": [0.002, 0.02, 0.2, null], "900 K": [null, null, null, null]}, "third": {"300 K": [0.0024, 0.024, 0.23, 2.1], "600 K": [0.0015, 0.015, 0.15, 1.4], "900 K": [0.0012, 0.012, 0.12, 1.1]}}, "fermi_level_below_the_valence_band_top_eV": {"300 K": [-0.17, -0.11, -0.05, 0.02], "600 K": [-0.4, -0.28, -0.16, -0.04], "900 K": [-0.65, -0.47, -0.29, -0.11]}, "conductivity_mass_in_electron_masses": {"300 K": [7.8, 7.8, 8.0, 9.6], "600 K": [14, 14, 14, 16], "900 K": [null, null, null, null]}, "seebeck_mass_in_electron_masses": {"300 K": [7.1, 7.1, 7.1, 6.7], "600 K": [6.1, 6.1, 6.1, 5.9], "900 K": [5.4, 5.4, 5.4, 5.3]}, "highest_power_factor_over_relaxation_time_1e10_W_per_m_K2_s": {"300 K": 7.7, "600 K": 9.1, "900 K": null}, "doping_at_that_power_factor_per_cm3": {"300 K": 7e+20, "600 K": 1e+21, "900 K": null}, "seebeck_coefficient_at_that_power_factor_microvolt_per_K": {"300 K": 187, "600 K": 224, "900 K": null}, "gap_of_these_bands_eV": 6.11}, "structure": {"cell": {"a": 6.336, "b": 6.432, "c": 12.714, "alpha": 99.26, "beta": 99.21, "gamma": 99.31}, "sites": [["Y", "2i", 0.1139, 0.1332, 0.4016], ["Y", "2i", 0.1909, 0.3888, 0.6822], ["Y", "2i", 0.2045, 0.3902, 0.1815], ["Y", "2i", 0.358, 0.6951, 0.9483], ["Hf", "2i", 0.1073, 0.1426, 0.9055], ["Hf", "2i", 0.3525, 0.6708, 0.4476], ["Hf", "2i", 0.4911, 0.9929, 0.7467], ["O", "2i", 0.0647, 0.8337, 0.9622], ["O", "2i", 0.0698, 0.4129, 0.8426], ["O", "2i", 0.0916, 0.8182, 0.4615], ["O", "2i", 0.0952, 0.4338, 0.343], ["O", "2i", 0.1796, 0.0545, 0.7165], ["O", "2i", 0.1851, 0.0328, 0.2039], ["O", "2i", 0.3132, 0.402, 0.028], ["O", "2i", 0.3287, 0.423, 0.534], ["O", "2i", 0.4223, 0.076, 0.9046], ["O", "2i", 0.4263, 0.7005, 0.2944], ["O", "2i", 0.4273, 0.6835, 0.7783], ["O", "2i", 0.476, 0.1161, 0.4106]], "relaxed_in": "r²SCAN", "starting_structure": "a guess, made by putting other elements into another crystal's structure, and relaxing or resizing it with learned potentials"}, "ground_state": {"method": "r²SCAN", "program": "dft", "energy_above_hull_meV_per_atom": 10, "magnetic_order": "none"}, "notes_on_the_results": {"notes": ["The holes are so heavy that they may hop rather than move in bands, which the calculation assumes.", "The bands are r²SCAN's, corrected by a fit to HSE06's own levels at 35 k-points. Near the edges the fit misses a point that is left out of it by about 2 meV, on average.", "The bands have a gap of 6.11 eV, against a gap of 5.05 eV in r²SCAN with spin–orbit coupling.", "The sums count the calculated bands' states within 1.2 eV of the band edges, with BoltzTraP2's limit on the Fermi function's argument (fd._FD_XMAX) set to 60. For the second set, our script finds the mean squared velocity at each energy in bins of 0.005 meV, on up to eight randomly shifted k-meshes.", "BoltzTraP2 interpolated the bands from 546 k-points that symmetry leaves distinct, and misses further points near the edges by about 3 meV. The crystal's lattice planes lie up to 12.3 Å apart, so each k-point near a band edge was put on a line of 16 across the zone, at right angles to those planes. As a check, the sums were repeated with lines of half as many, and with a Fourier series that is smoother from one line to the next, each time with other random shifts. That changes the given tables of Seebeck coefficients and conductivities by 5% or less, with a coefficient's size taken as at least 86 μV/K and at most 500. Any that it changes by over 5%, or doesn't give, is null, as is an axis's coefficient wherever its conductivity is. So is any mass or power factor that rests on one, or itself changes by over 10%, or whose best doping isn't settled.", "The highest power factor is sought among the dopings of 10¹⁷ to 10²¹ per cm³ that give the coefficient the carriers' own sign, and leave the Fermi level within 0.5 eV of the gap. At 600 K it is still rising at one of those limits.", "The remaining notes are on the crystal's structure and ground state.", "The crystal lies 10 meV per atom above another structure of this formula, one from our own calculations in space group P-1 too but with its atoms arranged differently."]}, "run_times": {"this_property": ["r²SCAN+SOC single point with band energies, 6 runs (38 atoms, 24 k-points): from 64 s (bands at 5 k-points) to 3.4 min (bands at 37 k-points) on 16 vCPUs (Intel Xeon), summing to 12 min.", "Gaussian-process model of a hybrid's correction to the bands, 3 runs: 1 to 3 s each on 4 vCPUs (AMD EPYC), summing to 5 s.", "HSE06+SOC single point with band energies, 5 runs (38 atoms, 9 k-points, bands at 6 k-points, light settings): 6.0 to 27 min each on 8 vCPUs (Intel Xeon), summing to 92 min.", "r²SCAN+SOC single point with band energies, 12 runs (38 atoms, 24 k-points): from 2.1 min to 7.0 min (both of those: bands at 40 k-points) on 16 vCPUs (Intel Xeon), summing to 53 min.", "BoltzTraP2, band interpolation and Boltzmann transport, 3 runs (38 atoms, 35 bands): from 38 s (274 irreducible k-points) to 69 s (546 irreducible k-points) on 4 vCPUs (AMD EPYC), summing to 2.8 min.", "Together these used 30 vCPU-hours."]}}